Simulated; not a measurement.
{"guest": "Mo", "face": "tetragonal MoSi₂(112)", "about": "Mo in place of Si, from the face inwards. That bears on whether it gathers at the face of a growing film of MoSi2, or is buried in it. The face was cut from the crystal with a = 3.22, c = 7.87 Å, with Si outermost. Its outer atoms shift off their symmetric places, in patterns that lie within 0.02 eV a cell of one another.", "method": "Plane-wave PAW DFT in VASP 6.6.1, with its usual datasets at 450 eV. rev-vdW-DF2 made the structures, from the proposals of the learned potential PET-MAD. RPBE, BEEF-vdW and r²SCAN+rVV10 are single points on those, with all lengths scaled to each one's own lattice. The face is an ideal one, in a small cell with no other defect, and energies are electronic unless they say otherwise. The slab is Mo20Si48, 10.3 Å thick with its lowest 20 atoms held, in a cell of 0.83 nm² by 24 Å. Its k-mesh is 3×2 shifted for structures and 4×4 shifted for energies, which are extrapolated from a Gaussian smearing of 0.2 eV, and have a dipole correction. The slab's runs have no spin, and each state was tested for a magnet from one start in rev-vdW-DF2. As the clean slab relaxed, an atom moved by 0.34 Å from the ideal cut. Against rev-vdW-DF2's, lengths are +0.5% in RPBE, +0.0% in BEEF-vdW, -0.5% in r²SCAN+rVV10. The guest is counted from solid Mo, and the atom that it replaces from solid Si, which needn't be in equilibrium with this compound.", "search": "One Si atom was replaced in each of 4 of its planes. At each site, PET-MAD relaxed 32 starts up to 1.5 Å off the site, and DFT the lowest one or two that stayed within 2.4 Å of it and left the other atoms on theirs. Any structure in which whole planes of the film had slid was set aside, even if lower, since these values are for the unfaulted film. The guest may be lower between the atoms, on top of the face, or where a neighbour has filled the site, none of which is sought here, and nor is any barrier.", "known_errors": ["Our check against measurements, mostly quoted ones, had only lone atoms in pure metals, with no halogen and only two on a lattice site. It added the interstitials' zero-point energies. For the deepest H's energy against the enthalpy of solution in the bulk, in 14 cases (H), rev-vdW-DF2 was off by a mean 0.11 eV (24% of their mean size), and by 21% in the changes between them, which met our mark. The first figure is 42% in RPBE, 52% in BEEF-vdW and 23% in r²SCAN+rVV10. For the face's state against the deepest, beside the enthalpy of segregation, in 15 cases (C, S, Si and H), rev-vdW-DF2 was off by a mean 0.29 eV (23% of their mean size), and by 56% in the changes between them, which missed our mark. The first figure is 25% in RPBE, 25% in BEEF-vdW and 30% in r²SCAN+rVV10. Those on a lattice site were off by 0.70 eV (50%) and 0.75 eV (79%), against measurements that we had marked beforehand as weak.", "In random samples, the differences between a case's states and tops moved by a mean 0.01 eV (1% of their mean size) and at most 0.10 eV, in 174 cases, with two more k-points each way in rev-vdW-DF2. Lone atoms' formation energies then moved by a mean 0.01 eV (1% of their mean size) and at most 0.14 eV, in 171 cases. The Bader charges' grid wasn't tested.", "Our DFT code, a second code with its own datasets, differed on the energies between states and tops by a mean 0.02 eV (1% of their mean size) and at most 0.14 eV, in 122 cases, and in r²SCAN+rVV10 by a mean 0.02 eV (1% of their mean size) and at most 0.15 eV, in 122 cases. It didn't repeat the formation energies.", "On lattice sites, a larger slab moved those differences in rev-vdW-DF2 by a mean 0.11 eV (13% of their mean size) and at most 0.53 eV, in 18 cases, and the formation energies by a mean 0.09 eV (5% of their mean size) and at most 0.59 eV, in 20 cases.", "Between the atoms, a larger slab moved those differences in rev-vdW-DF2 by a mean 0.08 eV (4% of their mean size) and at most 0.37 eV, in 9 cases, and the formation energies by a mean 0.05 eV (4% of their mean size) and at most 0.20 eV, in 9 cases.", "With three times the starts, on the same potential, 1 of 119 states and 1 of 15 tops were new or over 0.05 eV lower."], "sites": [{"site_under_the_outermost_atoms_Å": 0.0, "the_guest_lies": "in the site", "formation_energy_eV": {"rev-vdW-DF2": 2.09, "RPBE": 1.96, "BEEF-vdW": 1.97, "r²SCAN+rVV10": 2.17, "range": "0.21 eV, 10% of their mean size", "signs": "agree"}, "energy_over_that_at_4.4_Å_eV": {"rev-vdW-DF2": -0.15, "RPBE": -0.23, "BEEF-vdW": -0.28, "r²SCAN+rVV10": -0.29, "range": "0.14 eV, 59% of their mean size", "signs": "agree"}, "in_rev-vdW-DF2": {"move_off_the_site_Å": 0.71, "height_over_the_clean_face's_outermost_atoms_Å": -0.23, "nearest_neighbours_Å": {"Si": [2.39, 2.42, 2.58, 2.82], "Mo": [2.54, 2.6]}, "bader_charge_e": 0.12, "largest_move_of_a_film_atom_Å": 0.55, "it_and_its_neighbours_Å": "Mo 0.00 0.00 -0.23; Si -0.54 -0.02 -2.56; Si 1.99 1.37 -0.21; Mo -0.44 2.31 -1.20; Si 1.88 -1.16 -1.56; Mo -0.43 -2.37 -1.21; Si -2.56 1.17 -0.34"}}, {"site_under_the_outermost_atoms_Å": 0.5, "the_guest_lies": "in the site", "formation_energy_eV": {"rev-vdW-DF2": 1.78, "RPBE": 1.65, "BEEF-vdW": 1.68, "r²SCAN+rVV10": 1.86, "range": "0.21 eV, 12% of their mean size", "signs": "agree"}, "energy_over_that_at_4.4_Å_eV": {"rev-vdW-DF2": -0.45, "RPBE": -0.53, "BEEF-vdW": -0.57, "r²SCAN+rVV10": -0.59, "range": "0.14 eV, 26% of their mean size", "signs": "agree"}, "in_rev-vdW-DF2": {"move_off_the_site_Å": 0.57, "height_over_the_clean_face's_outermost_atoms_Å": 0.03, "nearest_neighbours_Å": {"Si": [2.45, 2.48, 2.61, 2.65], "Mo": [2.63, 2.73]}, "bader_charge_e": 0.17, "largest_move_of_a_film_atom_Å": 0.54, "it_and_its_neighbours_Å": "Mo 0.00 0.00 0.03; Si -1.91 -1.53 0.11; Si 2.00 -1.48 0.06; Si 0.05 1.96 -1.70; Mo -2.21 0.80 -1.17; Si 0.03 -2.27 -1.35; Mo 2.32 0.81 -1.17"}}, {"site_under_the_outermost_atoms_Å": 2.5, "the_guest_lies": "in the site", "formation_energy_eV": {"rev-vdW-DF2": 1.89, "RPBE": 1.87, "BEEF-vdW": 1.91, "r²SCAN+rVV10": 2.08, "range": "0.21 eV, 11% of their mean size", "signs": "agree"}, "energy_over_that_at_4.4_Å_eV": {"rev-vdW-DF2": -0.34, "RPBE": -0.31, "BEEF-vdW": -0.34, "r²SCAN+rVV10": -0.38, "range": "0.07 eV, 20% of their mean size", "signs": "agree"}, "in_rev-vdW-DF2": {"move_off_the_site_Å": 0.37, "height_over_the_clean_face's_outermost_atoms_Å": -2.35, "nearest_neighbours_Å": {"Mo": [2.53, 2.62, 2.63, 2.7, 2.95], "Si": [2.53, 2.62, 2.69, 2.75, 2.87, 2.9, 2.93]}, "bader_charge_e": 0.31, "largest_move_of_a_film_atom_Å": 0.41, "it_and_its_neighbours_Å": "Mo 0.00 0.00 -2.35; Mo 2.00 1.34 -3.12; Si 2.00 -1.14 -1.30; Mo -0.36 -2.26 -1.08; Si -0.39 -2.22 -3.71; Mo -0.35 2.31 -1.15; Si -0.82 -0.02 0.21; Mo -0.34 0.12 -5.03; Si -0.35 2.36 -3.71; Si -2.59 -1.01 -1.61; Si 1.82 1.21 -0.45; Si 1.92 -0.99 -4.33; Mo -2.58 1.23 -3.07"}}, {"site_under_the_outermost_atoms_Å": 4.4, "the_guest_lies": "in the site", "formation_energy_eV": {"rev-vdW-DF2": 2.23, "RPBE": 2.18, "BEEF-vdW": 2.24, "r²SCAN+rVV10": 2.46, "range": "0.28 eV, 12% of their mean size", "signs": "agree"}, "in_rev-vdW-DF2": {"move_off_the_site_Å": 0.68, "height_over_the_clean_face's_outermost_atoms_Å": -3.68, "nearest_neighbours_Å": {"Mo": [2.48, 2.55, 2.83, 2.83], "Si": [2.63, 2.63, 2.63, 2.76, 2.76, 2.9]}, "bader_charge_e": 0.29, "largest_move_of_a_film_atom_Å": 0.53, "it_and_its_neighbours_Å": "Mo 0.00 0.00 -3.68; Mo 0.00 2.39 -3.02; Mo 0.00 -2.47 -3.08; Si 2.29 -1.28 -3.76; Si -2.30 -1.28 -3.76; Si 0.00 -0.05 -1.05; Si 2.24 1.05 -2.46; Si -2.24 1.05 -2.45; Mo 2.26 1.05 -5.02; Mo -2.26 1.05 -5.02; Si 0.00 2.12 -5.66"}}], "doubts": ["Some of these results are doubtful; see the notes after them."], "notes_on_the_results": {"doubts": ["The state at 0.5 Å isn't the lowest that was found. A structure with one of the film's atoms moved by over 1.5 Å lies 0.14 eV lower, in rev-vdW-DF2 on the structures' mesh, and such structures weren't sought for themselves."]}, "run_times": ["rev-vdW-DF2 single points on a crystal at several volumes in VASP, 3 runs (1 to 3 atoms): 353 to 444 s each on 16 vCPUs (AMD EPYC).", "RPBE single points on a crystal at several volumes in VASP, 3 runs (1 to 3 atoms): 23 to 72 s each on 16 vCPUs (AMD EPYC).", "BEEF-vdW single points on a crystal at several volumes in VASP, 3 runs (1 to 3 atoms): 395 to 454 s each on 16 vCPUs (AMD EPYC).", "r²SCAN+rVV10 single points on a crystal at several volumes in VASP, 3 runs (1 to 3 atoms): 94 to 568 s each on 16 vCPUs (AMD EPYC).", "a search with the learned potential PET-MAD, 5 runs (68 atoms): 66 to 109 s each on 16 vCPUs (AMD EPYC).", "rev-vdW-DF2 relaxation of a slab in VASP, with the learned potential PET-MAD choosing the steps, 10 runs (68 atoms): 599 to 1,215 s each on 16 vCPUs (AMD EPYC, Intel Xeon).", "rev-vdW-DF2 single point on a slab in VASP, with Bader's charges by critic2, 5 runs (68 atoms): 479 to 873 s each on 16 vCPUs (AMD EPYC, Intel Xeon).", "RPBE, BEEF-vdW and r²SCAN+rVV10 single points on a slab in VASP, 5 runs (68 atoms): 2,379 to 4,377 s each on 16 vCPUs (AMD EPYC, Intel Xeon).", "rev-vdW-DF2 test for spin in VASP, 5 runs (68 atoms): 673 to 4,355 s each on 16 vCPUs (AMD EPYC)."]}